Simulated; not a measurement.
{"formula": "Na3Mg2SbO6", "space_group": "C2/m", "property": "electric field gradients and quadrupole couplings", "method": {"name": "r²SCAN", "program": "dft", "known_error": "In our tests on 74 crystals, 83 quadrupole couplings of various elements lay typically 10% from the measured ones, and within 25% four times in five, though small ones can be far off."}, "notes": ["The gradients are for atoms at rest. Vzz is the tensor's principal value of largest size. A coupling is the size of eQVzz/h, for the isotope's tabulated quadrupole moment Q (Stone, IAEA, INDC(NDS)-0833, 2021). A site's number counts its element's sites in the structure's order.", "Spin–orbit coupling is left out, which can move the gradients at and beside Sb. In our tests it moved some heavy elements' by next to nothing, and Bi's in Bi₂Se₃ by over half.", "The remaining notes are on the crystal's structure and ground state.", "The gap in r²SCAN is typically 20 to 30% too narrow, by our tests."], "values": {"sites": {"Na1": {"Vzz_1e21_V_per_m2": -1.36, "asymmetry": 0.53, "isotope": "23Na", "quadrupole_coupling_size_MHz": 3.43, "highest_NQR_line_MHz": 1.79}, "Na2": {"Vzz_1e21_V_per_m2": -1.15, "asymmetry": 0.08, "isotope": "23Na", "quadrupole_coupling_size_MHz": 2.89, "highest_NQR_line_MHz": 1.45}, "Mg": {"Vzz_1e21_V_per_m2": 0.8, "asymmetry": 0.04, "isotope": "25Mg", "quadrupole_coupling_size_MHz": 3.86, "highest_NQR_line_MHz": 1.16}, "Sb": {"Vzz_1e21_V_per_m2": 2.96, "asymmetry": 0.35, "Vzz_axis": "at 54° to its shortest bond (to O)", "isotope": "121Sb", "quadrupole_coupling_size_MHz": 38.9, "highest_NQR_line_MHz": 11.4}, "O1": {"Vzz_1e21_V_per_m2": 7.72, "asymmetry": 0.07, "isotope": "17O", "quadrupole_coupling_size_MHz": 4.78, "highest_NQR_line_MHz": 1.43}, "O2": {"Vzz_1e21_V_per_m2": 7.54, "asymmetry": 0.05, "isotope": "17O", "quadrupole_coupling_size_MHz": 4.67, "highest_NQR_line_MHz": 1.4}}}, "structure": {"cell": {"a": 5.326, "b": 9.219, "c": 5.652, "beta": 108.37}, "sites": [["Na", "2a", 0, 0, 0], ["Na", "4g", 0, 0.328, 0], ["Mg", "4h", 0, 0.1663, 0.5], ["Sb", "2d", 0, 0.5, 0.5], ["O", "4i", 0.2512, 0, 0.7028], ["O", "8j", 0.2265, 0.3413, 0.7038]], "relaxed_in": "r²SCAN", "starting_structure": "a calculated one, made by putting other elements into a structure from the Materials Project or the Crystallography Open Database and relaxing it with the learned potential PET-OMat"}, "ground_state": {"method": "r²SCAN", "program": "dft", "energy_above_hull_meV_per_atom": 0, "magnetic_order": "none"}, "notes_on_the_results": {"notes": ["By Löwdin's projections, Sb's p orbital along the axis of Vzz holds 0.63 electrons, and the two across it 0.64 each on average. These counts move charge from anions to cations, so they compare only between sites with like neighbours, and to about 0.03 electron. In our tests an imbalance of under 0.2 electron followed the gradient poorly."]}, "run_times": {"this_property": ["r²SCAN single point with electric field gradients (12 atoms, 288 k-points): 20 s on 4 vCPUs (Intel Xeon).", "r²SCAN single point (12 atoms, 288 k-points): 27 s on 4 vCPUs (Intel Xeon).", "Together these used 3.1 vCPU-minutes."]}}